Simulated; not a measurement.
{"formula": "Ba12PtAu5", "space_group": "C2/m", "property": "Bader charges", "method": {"name": "r²SCAN+rVV10, with Bader's analysis of the density", "program": "our DFT code", "known_error": "In our tests on over 100 crystals, our DFT code's and VASP's mean charges of an element differed by 0.01 e in the median, and by about 0.3 e at most, in perchlorates, where our DFT code's match a calculation with all the electrons."}, "notes": ["Sites are numbered by element in the order of the structure's list, and are given only where an element's atoms differ by 0.05 e or more.", "A Bader charge is not an oxidation state: in a salt it's usually smaller, and in an alloy it also counts how the atoms share the space.", "Our own script averages the atoms' charges, and gives any maximum of the density on a bond between two like atoms of a non-metal or metalloid to those atoms.", "The values leave out spin–orbit coupling.", "The remaining notes are on the crystal's structure and ground state.", "r²SCAN+rVV10 can give a metal moments that are too large, or that the real one lacks, and can choose the wrong order."], "caution": "Some of these results are doubtful; see the notes after them.", "values": {"mean_charges_e": null}, "structure": {"cell": {"a": 8.11, "b": 14.044, "c": 15.209, "beta": 100.22}, "sites": [["Ba", "4i", 0.1272, 0, 0.3818], ["Ba", "4i", 0.2818, 0, 0.8844], ["Ba", "8j", 0.1987, 0.1601, 0.1155], ["Ba", "8j", 0.1264, 0.3335, 0.3785], ["Pt", "2a", 0, 0, 0], ["Au", "2d", 0, 0.5, 0.5], ["Au", "4g", 0, 0.3333, 0], ["Au", "4h", 0, 0.168, 0.5]], "relaxed_in": "r²SCAN+rVV10", "starting_structure": "a calculated one from the Alexandria database"}, "ground_state": {"method": "r²SCAN+rVV10", "program": "our DFT code", "energy_above_hull_meV_per_atom": 19, "magnetic_order": "ferromagnetic", "kind_of_order_is_decided_in_this_method": false}, "notes_on_the_results": {"notes": ["A run for this analysis departs from the ground state's: a moment differs by 1.07 μB. So one of the two isn't converged, or they are in different states. For that reason its figures, which follow, don't count as the crystal's values.", "Bader charges, in e, as each element's mean: Ba +0.82, Pt −1.85 and Au −1.60.", "Where an element's atoms differ, their charges by site are: Ba1 +0.79, Ba2 +0.80, Ba3 +0.81 and Ba4 +0.86.", "The atoms' regions have mean volumes, in Å³, of: Ba 47.4, Pt 44.4 and Au 47.7."]}, "run_times": {"this_property": ["Our DFT code, r²SCAN+rVV10 single point with Bader charges (18 atoms, 135 k-points, spin-polarised): 12 min on 16 vCPUs (AMD EPYC)."]}}